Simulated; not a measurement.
{"formula": "Tl2PO3", "space_group": "Pbca", "property": "relaxed structure and formation energy", "method": {"name": "r²SCAN", "program": "our DFT code", "known_error": "On oxides and halides in our tests, it missed measured formation enthalpies by 0.07 eV per atom and volumes by 1% on average. Its competing phases and elements may have used any of our builds. Put on one zero, their energies agreed within 0.13 meV per atom in nine of ten, but about one magnetic run in fifty ended in another state."}, "notes": ["A learned potential took the relaxation's first steps, and DFT finished it. No distortion of lower symmetry was looked for, except any that an order of spins or orbitals brings, so the crystal may be unstable against one.", "The values with spin–orbit coupling rest on a further run, with no atom moved. All the others leave it out. In our tests on six compounds, our DFT code and VASP differed by 0.01 eV per atom on average in the coupling's effect on the formation energy.", "The hull is built from a list of measured and predicted phases of these elements, in the same method. Most of those were relaxed by a learned potential and then loosely by DFT, which in a few left the potential's cell as it was.", "Without spin–orbit coupling, which lowers free atoms of Tl, Pb, Bi and Po, the cohesive energy is too high.", "A label such as Tl1 counts that element's sites, in the structure's order.", "The formation energy is relative to hcp Tl, black P (measured enthalpies usually start from red P or else from white P, which lies higher) and O₂ molecules.", "Our list of phases has no other structure of this formula, so none was compared.", "The gap in r²SCAN is typically 20 to 30% too narrow, by our tests.", "With spin–orbit coupling a gap in r²SCAN is usually too narrow, so it needn't be nearer the real one than the gap without."], "caution": "Some of these results are doubtful; see the notes after them.", "structure": {"cell": {"a": 5.424, "b": 13.197, "c": 12.608}, "sites": [["Tl", "8c", -0.0006, 0.0753, 0.1501], ["Tl", "8c", 0.061, 0.2177, 0.8593], ["P", "8c", 0.0232, 0.0643, 0.5548], ["O", "8c", 0.0905, 0.5336, 0.839], ["O", "8c", 0.1068, 0.6572, 0.9928], ["O", "8c", 0.1937, 0.5789, 0.5598]], "relaxed_in": "r²SCAN", "before_relaxation": {"source": "a calculated one from the Materials Project", "space_group": "Pbca", "cell": {"a": 5.511, "b": 13.329, "c": 12.702}, "sites": [["Tl", "8c", 0.0027, 0.0797, 0.1485], ["Tl", "8c", 0.0613, 0.2152, 0.8556], ["P", "8c", 0.0235, 0.064, 0.5553], ["O", "8c", 0.0891, 0.5332, 0.8385], ["O", "8c", 0.1043, 0.6573, 0.9922], ["O", "8c", 0.195, 0.5782, 0.5604]]}}, "values": {"formation_energy_eV_per_atom": -1.642, "energy_above_hull_meV_per_atom": 35, "cohesive_energy_eV_per_atom": 4.32, "band_gap_eV": 2.93, "gap_is_direct": false, "least_direct_gap_eV": 3.1, "density_g_per_cm3": 7.18, "volume_Å3_per_atom": 18.8, "magnetic_order": "none", "formation_energy_with_spin_orbit_eV_per_atom": -1.587, "band_gap_with_spin_orbit_eV": 2.78, "least_direct_gap_with_spin_orbit_eV": 2.93, "dimensions_of_bonding": 3, "is_polar": false, "nearest_neighbours_Å": {"P–O": 1.53, "Tl–O": 2.51}, "neighbours": {"Tl1": "4 O at 2.56 to 2.85 Å [TlO₄, all to one side, with angles of 75 to 149°; 1 more O at 3.11 Å]", "Tl2": "3 O (1 at 2.51, 1 at 2.59 and 1 at 2.65 Å) [TlO₃ trigonal pyramid; 1 more O at 3.09 Å]", "P": "3 O (1 at 1.53, 1 at 1.54 and 1 at 1.55 Å) and 1 P at 2.20 Å", "O1": "1 P at 1.53 Å and 2 Tl at 2.65 and 2.82 Å", "O2": "1 P at 1.54 Å and 2 Tl at 2.59 and 2.65 Å", "O3": "1 P at 1.55 Å and 3 Tl (1 at 2.51, 1 at 2.56 and 1 at 2.85 Å)"}, "shortest_distances_of_other_pairs_Å": {"Tl–Tl": 3.62}, "lowest_mixture_of_other_formulas": [{"formula": "Tl3PO4", "space_group": "P6_3", "share_of_atoms": 0.769, "formation_energy_eV_per_atom": -1.68, "structure_is_from": "the Materials Project"}, {"formula": "TlPO3", "space_group": "P-42_1c", "share_of_atoms": 0.192, "formation_energy_eV_per_atom": -1.987, "structure_is_from": "the Materials Project"}, {"formula": "TlP5", "space_group": "Pmc2_1", "share_of_atoms": 0.038, "formation_energy_eV_per_atom": -0.062, "structure_is_from": "the Materials Project"}], "energy_above_that_mixture_meV_per_atom": 35}, "notes_on_the_results": {"notes": ["Its formula gives only the ratio of its atoms. Judged by their distances, some form P2O6 groups.", "Through its 4 O, Tl1 shares an edge with 1 Tl, and corners with 4 Tl (Tl–O–Tl 85 to 101°) and 4 P. Through its 3 O, Tl2 shares corners with 4 Tl (Tl–O–Tl 100 to 120°) and 3 P. Through its 3 O, P shares corners with 7 Tl.", "The relaxed crystal is itself among the listed phases, one from the Materials Project, and the Materials Project or the COD lists a sample in its space group.", "No moments survive from a start with parallel spins.", "The band gap is indirect, from a point near k = (0, 0.33, 0) to a point near k = (0.25, 0, 0). The least direct gap lies at a point near k = (0.14, 0.03, 0.09). Here k is in the reciprocal axes of the conventional cell.", "Its band edges weren't searched for again with spin–orbit coupling, so its gap with that may be too wide."]}, "run_times": {"relaxation_and_ground_state": ["The learned potential PET-MAD, first guess at the structure, which DFT may not use (48 atoms): 16 s on 4 vCPUs (AMD EPYC).", "Our DFT code, r²SCAN single point (48 atoms, 12 k-points, spin-polarised): 19 s on 16 vCPUs (AMD EPYC).", "Our DFT code, r²SCAN single point (48 atoms, 8 k-points): 23 s on 4 vCPUs (AMD EPYC).", "Our DFT code, r²SCAN relaxation, 2 runs (48 atoms): 22 s (40 k-points, 2 steps) and 29 s (12 k-points, 7 steps) on 16 vCPUs (AMD EPYC).", "Our DFT code, r²SCAN single point with band energies, 3 runs (48 atoms, 12 k-points): from 25 s (bands at 17 k-points) to 34 s (bands at 51 k-points) on 16 vCPUs (AMD EPYC), summing to 88 s.", "Our DFT code, r²SCAN+SOC single point with band energies (48 atoms, 8 k-points, bands at 13 k-points): 51 s on 16 vCPUs (AMD EPYC).", "Together these used 58 vCPU-minutes."]}}